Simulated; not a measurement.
{"formula": "Sb2S3", "space_group": "Pnma", "property": "core-level binding energy in X-ray photoemission", "of": {"line": "Sb 3d5/2"}, "method": {"name": "HSE06 without the valence electrons' spin–orbit coupling, with a core electron taken out of one atom in a supercell of 60 atoms, and the valence electrons relaxed (ΔSCF)", "program": "our DFT code", "known_error": "In our tests without moments, this calculation in HSE06 put 15 measured lines of elements past Ti too low by 0.4 to 2.8 eV, so only differences between one element's crystals should be set against measurements."}, "notes": ["The hole leaves the supercell charged. Our DFT code adds 0.16 eV for its periodic images, with the electrons' permittivity of 7.8 to 13.6 that it gives in r²SCAN.", "Counted from the valence band's top, an energy tells as much of that top as of the atom's charge, and a spectrum that is counted from the Fermi level would lie higher.", "The sites of Sb are numbered as the structure lists them, and a value without a site is the mean over its atoms.", "The energies are the calculation's own, with no measured line to set their scale. In the supercell, our DFT code's search for a lower state of the electrons was off. Satellites, vibrations and surfaces are left out.", "The remaining notes are on the crystal's structure and ground state.", "The gap in r²SCAN+rVV10 is typically 20 to 30% too narrow, by our tests."], "caution": "The crystal's structure or ground state is in some doubt; see the notes after the results.", "structure": {"cell": {"a": 11.472, "b": 3.841, "c": 11.215}, "sites": [["Sb", "4c", 0.029, 0.25, 0.1734], ["Sb", "4c", 0.3525, 0.25, 0.9652], ["S", "4c", 0.0496, 0.25, 0.6224], ["S", "4c", 0.2048, 0.25, 0.3092], ["S", "4c", 0.376, 0.25, 0.5607]], "relaxed_in": "r²SCAN+rVV10", "starting_structure": "a measured one from the Crystallography Open Database"}, "values": {"binding_energy_from_the_valence_band_top_eV": 525.83, "binding_energy_from_the_valence_band_top_by_site_eV": {"Sb1": 525.84, "Sb2": 525.82}, "counted_from": "the valence band's top"}, "ground_state": {"method": "r²SCAN+rVV10", "program": "our DFT code", "energy_above_hull_meV_per_atom": 0, "magnetic_order": "none"}, "notes_on_the_results": {"notes": ["The same calculation in plain r²SCAN gives a mean of 528.49 eV. Part of that difference is the core's own, and alike in all of the element's crystals.", "The remaining notes are on the crystal's structure and ground state.", "Only estimates put some other structures of this formula higher, so one may still be lower. They rest partly on a stored DFT result in ABINIT's r²SCAN, shifted by a fit to the scale of our DFT code's r²SCAN+rVV10, and partly on a structure that a learned potential relaxed, and DFT didn't."]}, "run_times": {"this_property": ["Our DFT code, HSE06 single point (20 atoms, 24 k-points): 22 s on 16 vCPUs (AMD EPYC).", "Our DFT code, r²SCAN DFPT permittivity and Born charges with their ground state (20 atoms, 40 k-points, further k-points of its own for the field's response): 82 s on 16 vCPUs (AMD EPYC).", "pydefect, image-charge correction: 1 s on 4 vCPUs (Intel Xeon).", "Our DFT code, HSE06 ΔSCF core-level binding energy from a ground state and a spin-polarised core-hole run, 2 runs (60 atoms, 8 k-points): 54 min each on 32 vCPUs (Intel Xeon).", "Our DFT code, r²SCAN+rVV10 single point (20 atoms, 24 k-points): 6 s on 4 vCPUs (AMD EPYC).", "Our DFT code, r²SCAN single point (20 atoms, 24 k-points): 6 s on 4 vCPUs (AMD EPYC).", "Our DFT code, r²SCAN ΔSCF core-level binding energy from a ground state and a spin-polarised core-hole run, 2 runs (60 atoms, 8 k-points): 82 s to 3.5 min each on 16 vCPUs (AMD EPYC).", "Together these used 60 vCPU-hours."]}}